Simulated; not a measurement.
{"formula": "InP", "space_group": "F-43m", "property": "relaxed structure and ground state", "method": {"name": "r²SCANh", "program": "dft", "in_general": "The crystal is relaxed with density functional theory in a plane-wave PAW code, using r²SCANh, a hybrid of r²SCAN with a tenth of exact exchange, with spin. DFT starts from a learned potential's guess (PET-MAD or PET-OMat) where that lies near the starting structure, and from the starting structure too where the guess goes far. A few collinear magnetic orders are tried wherever a moment survives, and the relaxation keeps the starting symmetry unless such an order lowers it. All this is at 0 K, for perfectly ordered crystals, without zero-point energy, spin–orbit coupling, a Hubbard U or long-range dispersion forces. Here r²SCAN relaxes each crystal first and searches its magnetic orders. r²SCANh then relaxes it again on a coarser k-mesh, and its energy is corrected to the usual mesh by the change that r²SCAN shows between the two. That leaves an error of about 2 meV per atom in an insulator, and up to 20 in a metal. Where both functionals give a crystal no moments and a gap of over 0.15 eV, and r²SCAN shows that the coarser mesh displaces its structure, that is corrected in the same way."}, "structure": {"cell": {"a": 5.893}, "sites": [["In", "4a", 0, 0, 0], ["P", "4c", 0.25, 0.25, 0.25]], "relaxed_in": "r²SCANh", "starting_structure": "a measured one from the Crystallography Open Database", "before_relaxation": {"space_group": "F-43m", "cell": {"a": 5.869}, "sites": [["In", "4a", 0, 0, 0], ["P", "4c", 0.25, 0.25, 0.25]]}}, "values": {"volume_Å3_per_atom": 25.59, "density_g_per_cm3": 4.73, "formation_energy_eV_per_atom": -0.405, "band_gap_eV": 1.52, "least_direct_gap_eV": 1.52, "magnetic_order": "none"}, "measured": ["Measured at an unlisted temperature: a = 5.869 Å (Wyckoff, Crystal Structures, volume 1, 1963; COD 9008852). The relaxed volume is 1.2% larger."], "notes_on_the_results": {"notes": ["Relaxed InP: space group F-43m, 2 atoms in the primitive cell, 25.59 Å³ per atom, 4.73 g/cm³", "Neighbours: In has 4 P at 2.55 Å [InP₄ tetrahedron]. P has 4 In at 2.55 Å.", "Formation energy: −0.405 eV per atom, from tetragonal In (space group I4/mmm) and black P (space group Cmce; measured enthalpies usually start from red P or else from white P, which lies higher).", "Magnetism: no moments.", "r²SCAN had relaxed the crystal to 25.76 Å³ per atom.", "Band gap (r²SCANh): 1.52 eV, direct, at Γ. On this structure r²SCAN's gap is 1.07 eV, and direct."]}, "run_times": {"this_calculation": ["r²SCAN single point, 4 runs (2 atoms): from 1 s (5×5×5 k-mesh) to 2 s (1,024 k-points) on 4 vCPUs (Intel Xeon), summing to 7 s.", "r²SCAN relaxation (2 atoms, 6×6×6 k-mesh, 4 steps): 3 s on 4 vCPUs (Intel Xeon).", "r²SCANh relaxation (2 atoms, 5×5×5 k-mesh, 4 steps): 8 s on 16 vCPUs (Intel Xeon).", "r²SCAN single point with band energies, 2 runs (2 atoms, 6×6×6 k-mesh): 2 s (bands at 45 k-points) and 2 s (bands at 8 k-points) on 4 vCPUs (Intel Xeon).", "r²SCANh single point with band energies (2 atoms, 7×7×7 k-mesh, bands at 2 k-points): 6 s on 16 vCPUs (Intel Xeon).", "Together these used 4.7 vCPU-minutes."]}}